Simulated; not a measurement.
{"formula": "MnFeIr4Ga2", "space_group": "P4/mmm", "property": "magnetic ground state among collinear orders", "method": {"name": "r²SCAN", "program": "dft", "known_error": "On metals of V to Ni other than oxides and halides in our tests, it told rightly whether a magnet has a net moment or is an antiferromagnet in 82 of 96, made strong magnets' net moments 14% too large on average, and gave moments to 13 of 22 that have no magnetic order. Its competing phases and elements may have used any of our builds. Put on one zero, their energies agreed within 0.13 meV per atom in nine of ten, but about one magnetic run in fifty ended in another state."}, "notes": ["The moments are spins alone, and a site's is that within a sphere whose radius is about 0.4 of its atom's shortest bond.", "The values with spin–orbit coupling rest on a further run, with no atom moved and the spins started along c. All the others leave it out.", "The polarisation is averaged over about 0.1 eV.", "Moments that are too large can reverse the polarisation's sign, as they do in iron.", "In our tests r²SCAN made most magnetic metals' net moments too large, a few by over half. A weak moment can be several times too large, and even a large one may not be real."], "caution": "Some of these results are doubtful; see the notes after them.", "values": {"magnetic_order": "ferromagnetic", "kind_of_order_is_decided_in_this_method": true, "net_moment_μB_per_formula_unit": 9.05, "magnetisation_T": 0.96, "site_moments_μB": {"Mn": 3.81, "Fe": 3.42, "Ir": 0.46}, "spin_polarisation_at_fermi_level_percent": 81, "with_spin_orbit": {"sizes_of_spin_moments_μB": {"Mn": 3.78, "Fe": 3.41, "Ir": 0.45}, "net_spin_moment_μB_per_formula_unit": 8.98}, "without_it_on_the_same_k_points": {"sizes_of_spin_moments_μB": {"Mn": 3.8, "Fe": 3.42, "Ir": 0.46}, "net_spin_moment_μB_per_formula_unit": 9.05}, "list_of_orders": [{"order": "parallel spins", "energy_meV_per_magnetic_atom": 0}, {"order": "spins opposed in none of the Mn–Mn pairs at 4.27 Å, none of the Fe–Fe pairs at 4.27 Å and half of the Fe–Mn pairs at 4.27 Å", "energy_meV_per_magnetic_atom": 100}, {"order": "spins opposed in half of the Mn–Mn pairs at 4.27 Å, half of the Fe–Fe pairs at 4.27 Å and 1/4 of the Fe–Mn pairs at 4.27 Å", "energy_meV_per_magnetic_atom": 112}, {"order": "spins opposed in all of the Mn–Mn pairs at 4.27 Å, none of the Fe–Fe pairs at 4.27 Å and half of the Fe–Mn pairs at 4.27 Å", "energy_meV_per_magnetic_atom": 121}, {"order": "Fe opposed to Mn (spins opposed in none of the Mn–Mn pairs at 4.27 Å, none of the Fe–Fe pairs at 4.27 Å and all of the Fe–Mn pairs at 4.27 Å)", "energy_meV_per_magnetic_atom": 133}]}, "structure": {"cell": {"a": 4.271, "c": 6.044}, "sites": [["Mn", "1a", 0, 0, 0], ["Fe", "1d", 0.5, 0.5, 0.5], ["Ir", "4i", 0, 0.5, 0.254], ["Ga", "1b", 0, 0, 0.5], ["Ga", "1c", 0.5, 0.5, 0]], "relaxed_in": "r²SCAN", "starting_structure": "a calculated one from the Open Quantum Materials Database"}, "ground_state": {"method": "r²SCAN", "program": "dft", "energy_above_hull_meV_per_atom": 0}, "notes_on_the_results": {"notes": ["By their coarse meshes of k-points, the list's energies can be several meV off.", "This is the lowest state found from 11 collinear starts. The list's distances and energies, per Mn or Fe atom, are from rougher runs with fewer k-points, on the structure relaxed from parallel spins. With the two compared states relaxed and with the full k-points, the best other state lies 101 meV per Mn or Fe atom higher. The list leaves out further states, from +118 up.", "It isn't a half-metal: the minority spin has a gap of 0.20 eV, but the Fermi level lies 0.24 eV below it."]}}